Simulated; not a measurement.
{"material": "amorphous Ta₅₀Nb₃₀Bi₂₀ oxide", "nominal_atomic_percent": {"Bi": 6.06, "Nb": 9.09, "O": 69.7, "Ta": 15.15}, "how_its_cells_were_made": "The learned potential PET-MAD-S 1.6 cooled 6 melts of about 99 atoms (starting temperature 4200 to 4400 K) at 92 to 96 K/ps, with its pressure corrected to DFT's, to 45% of their starting temperature, and then to 300 K in a few ps. VASP, in r²SCAN+rVV10 without spin, then relaxed each glass's atoms and volume at 0 K. Springs kept the hot anions from pairing. So fast a quench leaves more disorder than a real glass has, and the composition may really crystallise or unmix.", "cell": "Number 4 of 6. One cell's values scatter about the glass's.", "atoms_in_the_cell": {"Bi": 6, "Nb": 9, "O": 69, "Ta": 15}, "structure": {"method": "A learned potential's quench, last relaxed in r²SCAN+rVV10 by our DFT code.", "cubic_cell_side_angstrom": 11.32, "positions_angstrom": {"Bi": [[9.94, 1.03, 2.8], [6.6, 2.58, 4.31], [0.26, 9.8, 5.6], [3.93, 5.65, 3.09], [10.7, 5.76, 0.35], [6.06, 1.85, 8.05]], "Nb": [[6.97, 7.31, 1.94], [3.16, 7.65, 6.2], [7.46, 4.23, 1.26], [9.65, 2.81, 9.93], [4.61, 10.65, 11.02], [2.05, 3.64, 6.51], [7.87, 8.75, 10.64], [10.65, 3.97, 4.85], [9.97, 8.37, 2.71]], "O": [[1.72, 8.06, 5.26], [1.93, 2.74, 8.22], [6.33, 7.99, 0.3], [5.71, 3.78, 0.43], [10.41, 10.99, 7.19], [4.68, 6.06, 9.94], [2.53, 2.35, 11.0], [9.2, 1.07, 10.73], [3.61, 9.0, 7.72], [9.63, 5.52, 4.73], [0.97, 4.57, 1.23], [10.94, 3.2, 3.25], [10.3, 8.03, 4.61], [2.89, 11.07, 10.61], [9.49, 2.02, 8.17], [3.66, 4.5, 6.81], [4.16, 6.4, 5.09], [9.44, 4.63, 9.14], [5.82, 10.48, 7.09], [8.07, 0.58, 5.96], [5.82, 5.8, 2.09], [6.25, 3.33, 6.5], [0.98, 4.87, 5.54], [0.33, 8.88, 7.83], [6.86, 7.7, 9.15], [4.1, 9.28, 5.29], [7.37, 1.82, 1.53], [5.23, 4.3, 4.49], [4.94, 1.91, 3.02], [6.97, 6.15, 5.5], [2.19, 6.88, 7.69], [6.61, 5.13, 8.16], [0.64, 0.47, 9.29], [6.11, 10.56, 4.07], [8.63, 8.54, 1.12], [3.72, 0.63, 8.29], [8.34, 5.91, 1.51], [8.02, 8.87, 5.83], [7.23, 10.54, 11.27], [3.47, 7.86, 2.89], [4.67, 10.1, 1.48], [4.98, 6.9, 7.33], [3.14, 8.05, 10.06], [2.37, 2.38, 2.5], [4.39, 0.84, 5.53], [7.33, 5.3, 10.56], [5.95, 8.25, 3.16], [11.15, 7.33, 1.78], [1.99, 10.91, 6.35], [4.76, 3.17, 8.98], [0.03, 2.96, 10.54], [8.28, 7.59, 3.44], [5.41, 0.98, 10.69], [7.31, 2.6, 9.78], [9.11, 7.28, 10.15], [0.72, 6.37, 10.07], [3.07, 10.92, 3.41], [9.09, 2.86, 5.32], [0.04, 2.72, 6.34], [10.38, 10.15, 2.73], [0.12, 1.27, 1.39], [9.01, 3.59, 0.38], [9.07, 9.86, 9.49], [10.73, 0.63, 4.77], [2.53, 2.54, 5.15], [7.64, 3.92, 3.06], [8.98, 6.71, 7.25], [0.49, 9.2, 10.25], [5.29, 9.55, 9.68]], "Ta": [[6.99, 10.4, 5.67], [1.47, 7.79, 9.24], [4.4, 9.39, 3.28], [3.79, 10.79, 6.71], [1.23, 2.74, 1.04], [4.81, 7.78, 9.02], [10.84, 10.22, 8.99], [5.5, 5.16, 6.28], [5.68, 4.48, 9.99], [8.65, 7.04, 5.39], [8.23, 6.06, 8.91], [3.41, 1.39, 3.8], [9.89, 1.43, 6.39], [7.35, 1.12, 11.19], [2.29, 1.33, 9.43]]}}, "density": {"method": "The volume that VASP's r²SCAN+rVV10 gave after the learned potential's quench.", "known_error": "It was 4% from the measured density (root mean square) in 45 oxide glasses and dense films.", "g_per_cm3": 6.76}, "thermal_conductivity": {"method": "Calculated by the harmonic theory of Allen and Feldman, in r²SCAN+rVV10 without spin, by our plane-wave PAW DFT code. That relaxed the cell's atoms again at its volume, to 0.003 eV/Å, and found its force constants by perturbation theory, at 500 eV and Γ. They were interpolated to 4×4×4 wavevectors, with the long-ranged forces of the Born charges. A mode's diffusivity sums its couplings to the others by the heat flux, and we gave that sum's delta function a Gaussian's standard deviation of 1.1 meV, which is four spacings of the lower half of the modes. The modes have Bose–Einstein statistics, and the structure is frozen at every temperature. Anharmonicity, the long free paths of sound waves, any electrons' heat and a film's interfaces are left out.", "known_error": "It usually reads low, and it failed its check on films. For about 55 bulk oxide glasses at room temperature, it gave a median 0.8 of the measured value, and 0.65 to 1.1 for eight in ten. About a quarter of those were measured as diffusivities, which we multiplied by our own heat capacities. For 19 oxide and nitride films the median was 0.8 too, but that range was 0.5 to 1.6, and it predicted the changes between one laboratory's films no better than assuming none. In–Zn and In–Ga–Zn oxides read 0.45 to 0.75, and no oxide of Hf or Zr could be checked. Other temperatures are nearly unchecked, and the cold values can be much lower still, as Si₃N₄'s was at 100 K.", "at_300_k_w_per_m_k": 0.609, "along_x_y_and_z_at_300_k_w_per_m_k": [0.553, 0.671, 0.604], "by_temperature_w_per_m_k": {"100 K": 0.315, "150 K": 0.426, "200 K": 0.506, "250 K": 0.565, "300 K": 0.609, "400 K": 0.667, "500 K": 0.7, "600 K": 0.721}}, "dielectric_response": {"method": "Perturbation theory in r²SCAN+rVV10 by our DFT code, on a shifted 2×2×2 mesh, with the ions' part from the harmonic modes at Γ. One soft mode can dominate that part in a cell.", "known_error": "These weren't themselves checked against measurements. In 356 oxide cells both constants were a median 2% above those of a method in VASP, whose static constant erred by about 25% against measured oxides. That one was 1.6 to 1.8 times too high for five of nine films with much La or Zr, and only 0.4 to 0.6 of the four highest measured constants, those of Nb₂O₅, SrTa₂O₆, LaLuO₃ and a bismuth borate.", "electronic_dielectric_constant": 4.48, "static_dielectric_constant": 21.8, "mean_born_charges_e": {"Bi": 4.4, "Nb": 5.86, "O": -2.5, "Ta": 6.21}}, "run_times": ["r²SCAN+rVV10 relaxation, perturbation theory with a field and Allen–Feldman sums in our DFT code (99 atoms): 611 s on 16 vCPUs (AMD EPYC)."]}